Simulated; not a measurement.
{"series": "adsorption of a growth species, as the crystal changes (reaction: InCH₃(g) → InCH₃*; face: (000-1); cover: H; with one top atom in four uncovered)", "what_changes": "the crystal", "about": "These values are gathered from the members' own records, and the series may have further members that aren't given here. A pair of members is compared in the methods that have both. The methods disagree on it if two put it in opposite orders, each by more than any stated margin, and it's otherwise too close to tell if one is within that margin. Signs are counted likewise. A percentage is null where the mean size is within the margin. Agreement between methods doesn't show that they're right.", "quantities": [{"quantity": "the adsorption energy, in eV", "methods_and_checks": ["Plane-wave PAW DFT on slabs in the DFT code, with no zero-point terms. A learned potential proposed the structures, r²SCAN+rVV10 converged them, and any other method is a single point on those. This sort of step hasn't been checked against measurements. Where 17 of our saddles' energies from the gas were set against experiments, mostly for small molecules on silicon and metals, r²SCAN+rVV10 was off by 0.38 eV on average (70% of their mean size), and too low in 16. On the same structures the error was 0.30 eV (55%) in rev-vdW-DF2, 0.28 eV (51%) in RPBE. RPBE has no dispersion term, so can put a state that dispersion binds, as it does a large adsorbed molecule, far too high. The methods' agreement is therefore also counted without it."], "members": [{"member": "GaN", "r²SCAN+rVV10": -1.29, "HSE06-D3(BJ)": -1.38, "rev-vdW-DF2": -1.07, "RPBE": -0.38, "ωB97M-V": -1.23}, {"member": "InN", "r²SCAN+rVV10": -1.49, "HSE06-D3(BJ)": -1.52, "rev-vdW-DF2": -1.24, "RPBE": -0.56}], "agreement": {"margin": 0.03, "all methods but RPBE": {"on_each_member's_sign": {"agree": 2, "disagree": 0}, "on_each_pair's_order": {"agree": 1, "disagree": 0}}, "all methods": {"on_each_member's_sign": {"agree": 2, "disagree": 0}, "on_each_pair's_order": {"agree": 1, "disagree": 0}}, "HSE06-D3(BJ) against r²SCAN+rVV10": {"on_each_member's_sign": {"agree": 2, "disagree": 0}, "on_each_pair's_order": {"agree": 1, "disagree": 0}, "mean_difference": -0.06, "mean_absolute_difference_as_percent_of_the_mean_size": 4.3, "mean_absolute_difference_in_changes_between_members_as_percent_of_their_mean_size": 30.0}, "rev-vdW-DF2 against r²SCAN+rVV10": {"on_each_member's_sign": {"agree": 2, "disagree": 0}, "on_each_pair's_order": {"agree": 1, "disagree": 0}, "mean_difference": 0.235, "mean_absolute_difference_as_percent_of_the_mean_size": 16.9, "mean_absolute_difference_in_changes_between_members_as_percent_of_their_mean_size": 15.0}, "RPBE against r²SCAN+rVV10": {"on_each_member's_sign": {"agree": 2, "disagree": 0}, "on_each_pair's_order": {"agree": 1, "disagree": 0}, "mean_difference": 0.92, "mean_absolute_difference_as_percent_of_the_mean_size": 66.2, "mean_absolute_difference_in_changes_between_members_as_percent_of_their_mean_size": 10.0}}}]}